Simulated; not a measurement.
{"film": "Al3Sc", "face": "Al₃Sc(111)", "precursor": "ScCp3", "co_reactants": ["Al(CH3CH(CH2)CH3)3"], "abbreviations": {"CH3CH(CH2)CH3": "isobutyl, C4H9", "CpH": "cyclopentadiene, C5H6", "Cp": "cyclopentadienyl, C5H5"}, "about": "A calculated cycle of thermal atomic layer deposition (ALD), in growth on one face of the film itself, so it says nothing of nucleation on another material. Its values are calculated, and use a measurement only where they say so. The precursor and the process may never have been tried, and volatility wasn't calculated. * marks an adsorbed species, (g) a gas and (s) a solid. Formulas show which atoms are joined, and no multiple bonds.", "caveat": "In rev-vdW-DF2's tests of this slab with Cl, CO and an adatom, a finer k-mesh than the energies' moved an energy of adsorption by up to 0.03 eV (2.3%), a wider cell (where the site was the same) by 0.04 eV (2.8%), and more held layers by 0.11 eV (7.6%), where the percentages are of those energies' mean size.", "series": ["Thermal ALD on Al₃Sc(111) with Al(CH3CH(CH2)CH3)3, in which the metal's precursor changes", "Thermal ALD on Al₃Sc(111) from ScCp3, in which the co-reactant changes", "Thermal ALD from ScCp3 and Al(CH3CH(CH2)CH3)3, in which the film or its face changes"], "conditions": "ScCp3 at 10 Pa for 2 s, then Al(CH3CH(CH2)CH3)3 at 100 Pa for 10 s, each followed by 5 s in vacuum.", "method": {"slab": "The slab was cut from the crystal at rev-vdW-DF2's lattice (a = 4.094 Å), and is 7.3 Å thick, with its lowest 50% of atoms held and Al and Sc outermost. In rev-vdW-DF2 it had the lowest surface energy of 9 endings of 5 low-index faces that aren't polar, each in its smallest cell, at chemical potentials midway between those of the film's equilibria with its two neighbouring solids.", "dft": "Plane-wave PAW DFT in our DFT code. Each adsorbed fragment and each step was calculated alone on a slab about 11 to 14 Å wide. Learned potentials proposed poses and paths, and rev-vdW-DF2 gave the structures and the adsorbates' harmonic vibrations. r²SCAN+rVV10, optB88-vdW and RPBE are single points on those. optB88-vdW is close kin to rev-vdW-DF2, so their agreement shows little. RPBE has no dispersion, and can leave a molecule unbound on those structures, which acts as a false barrier to its landing, so its kinetics means little for bulky precursors.", "network": "The steps were listed by rule: the loss of each ligand, the scissions of small fragments, chosen transfers of H and of ligands, and the ways to volatile products. A step outside that list may be faster. A metal complex or silane that any of our cycles doses is taken only in the pose in which it lands, even where a step makes it on the face. Some have a form that is lower by 0.2 to about 2 eV, so such a step can be far too slow. A larger ligand breaks down only by the one or two routes that a rough search with the learned potential PET-MAD found easiest, and takes H in one order. That choice matters: for one Ru precursor, adding other cycles' carbon fragments cut the growth 7 to 600 times, and the precursor's own deposition thousands of times. The co-reactant by itself runs on all this cycle's steps, which depend on the precursor's ligands, so its own deposit, and whether growth counts as self-limited, can differ greatly between cycles on one face.", "rates": "Harmonic transition-state theory, on the adsorbates' own modes less a saddle's lowest, with those under 50 cm⁻¹ raised to that, and ideal gases with their full entropy. There's no tunnelling, and equivalent paths count once. Diffusion and a molecule's landing in its adsorbed state are assumed to have no barrier. An atom joins or leaves a solid, with no barrier, as a bare adatom. On a flat face a lone one usually lies well above the solid, so the last ligand may leave more easily at a real step or island. A metal atom can also do so with one of the face's O, as at a kink, and in a further run with one halogen. Either can give etching, which may or may not be real. Where DFT's layers of a compound film's own elements, or of Al or Zn, gather into islands, atoms also pass straight between those and the solids, which can speed etching as well as growth, though a step's values are a lone adatom's. Other atoms first have to leave theirs.", "simulation": "Our own mean-field rate equations, with 15 sites a nm² and nothing fitted to measurements, ran from the clean face for up to 100 cycles. Residues can go on building up for thousands, so even a growth that isn't marked as still changing may later fall, or stop. By-products never return, one with a metal, Si or B but no C or H leaves no faster than its vapour pressure in that functional allows (where it isn't also a reactant, and the calculated solids and 100 Pa of O2 can make it up; RPBE's is often many powers of ten above the others', and can give false etching), and the face keeps its structure. In a cycle, residues stay on top and block the face, and a solid that their chemical potentials favour is only noted. The precursor was also run by itself, on the steps that all its cycles on this face share, and once more with its metal's carbides, nitrides, oxides and phosphides free to grow and one atomic layer of the film within reach. Any carbon of its own can also become graphite, with no barrier, in a third such run, and in no other. In those three its own O, and its N except on a nitride, are crowded as its other fragments are. No other solid has a surface of its own, so the model can miss the growth of an oxide that ends a real window. The cycles ended sooner only where they repeated exactly, or were very slow to integrate. Any others are marked as still changing if their deposit varied by over 5% plus 0.005 atoms a nm² in the last 30, unless they swing. A swing's mean can depend on the time steps. The metal and each calculated compound of the film's two elements can grow, with no barrier to nucleation or to mixing, though a bare metal atom reaches a compound only through its pure solid, and one atomic layer of the earlier film can react in each cycle, or in the whole of a reactant's run by itself. Many windows rest on that depth. Bare foreign adatoms that are under 1e-20 a site name no solid, unless the face also holds islands of them, or bare carbon chains.", "crowding": "A fragment's binding weakens as in DFT's layers of it, or of one with the same two or more atoms other than H, and steeply beyond the densest, which a small cell can make too sharp for a large ligand. Any other, and NH3, is raised by the layer's spreading pressure times its van der Waals footprint, and if it's volatile by at most its binding. Any attraction in DFT's layers is left out, unless single atoms gather into islands. A gas with a calculated vapour pressure counts as volatile above 1e-4 Pa, a sharp switch that can itself start or stop the growth. Only this cycle's own layers lend their curves, so another cycle on this face may crowd the same fragment differently. A molecule that may lie on top of the layer takes almost no room, so one that evaporates slowly can pile up past a layer. A metal complex's saddle is raised as its reactants are, and any other by the mean of its two sides. There are no hydrogen bonds between unlike species, so NH3 and H2O are hindered too much. In 5678 of our rev-vdW-DF2 calculations of a fragment or a saddle in a layer of another, made after this rule was chosen, the mean rise was 0.52 eV, and 0.80 eV by this rule, whose mean error was 0.50 eV (77% of the rises' mean size). 40% of those layers were of O, CO, Cl or F, and 75% on pure metals. A full layer can jam, since a step's products need their whole size in it, which can give a false lack of growth. Growth can be very sensitive to those sizes: making one residue 7% smaller cut one cycle's a hundredfold, and giving fragments that differ only in H their own sizes, in place of one, moved some onsets by over 200 K, in several functionals alike. The model also assumes that H crowds only H, that bare metal atoms crowd only each other, that a co-reactant's own O, N, halogen, Si, B, Al or Zn species crowd only each other (but for O beside a halide or oxide precursor), and that all the rest crowd each other. In DFT's layers those groups do crowd each other. The assumption stands in for a real layer's defects and for reactions on top of it, so the groups' amounts can add up to more than a real face holds. One further run has a single group. Where a layer was calculated in two cells, and its lone fragment binds more strongly in the wider one than in the narrower, that gain is left out, as is any smaller repulsion."}, "checks_against_measurements": ["This model missed our pass mark against published processes (70% of each outcome right, and temperatures within 50 K, better than guessing their median and 75% in order). So did an earlier version, whose cases guided its changes. It ran at its own doses, on flat faces, and is fitted to no case, but wasn't built blind to any. Growth counted, self-limited or not, at any temperature that the paper tried, unless one foreign solid stayed favoured. The figures are rev-vdW-DF2's. Its new cases are too few for a pass. Of 6 processes that grew the metal, it grew it in 3, but all of those are just old cases with one more dose. In 6 that grew an oxide or a nitride, it grew no metal, but nothing else either. For 7 precursors, its temperatures of decomposition were a mean 219 K from the published ones (42% of the absolute temperature; +162 K with its sign), or 120 K (23%; +40 K) if their carbon can become graphite, against 85 K for guessing their median. Many of the published ones are only upper bounds, and one is disputed. On the old cases, which are no test of the changes, it grew the metal in 19 of the 24 that did (RPBE in 4, and rev-vdW-DF2 in 2 if every adsorbate crowds every other), and wrongly in 3 of the 11 that didn't. It was off by 78 K (16%; +58 K) in 18 lowest reported temperatures of growth, against 47 K for guessing, and by 267 K (50%; +255 K) in 8 of decomposition, or 126 K (24%; +37 K) with graphite, against 86 K. Temperatures outside 50 to 650 °C count as those ends, and without graphite 9 of the 15 precursors didn't decompose below 650 °C. Most of the processes that grew the metal burn the ligands of Ru, Rh or Ir, and none confirms the model's growth from a chloride, or of a silicide or an aluminide.", "Against the tabulated enthalpies of 26 whole reactions of 12 precursors (halides, carbonyls and RuO₄), for each molecule of precursor, the mean absolute error was 1.57 eV (47% of the mean size) in rev-vdW-DF2, 1.59 (47%) in r²SCAN+rVV10, 1.94 (57%) in optB88-vdW and 1.76 (52%) in RPBE. Every one was too far uphill in every method, so the methods' spread doesn't show this error. VASP repeated three of them in all but RPBE, and was a further 0.05 to 0.36 eV uphill (2% to 13% of the error). In rev-vdW-DF2, 93 differences between them of over 0.3 eV (5.1 on average) were 15% off, and 95% had the right sign. So rev-vdW-DF2 missed our pass mark (0.5 eV and 15%). For 3 that burn two precursors' ligands, the mean absolute error was 5.53 eV (8.9% of the mean size) in rev-vdW-DF2, 4.46 (7.1%) in r²SCAN+rVV10, 5.67 (9.1%) in optB88-vdW and 4.88 (7.8%) in RPBE. So rev-vdW-DF2 missed our pass mark (the same).", "Against 15 barriers of small molecules on Ru, Rh, Ir and NiAl, derived from measurements (three are those of functionals that match molecular beams, one of them RPBE), the mean absolute error was 0.41 eV (46% of the mean size) in rev-vdW-DF2, 0.50 (55%) in r²SCAN+rVV10, 0.35 (39%) in optB88-vdW and 0.16 (18%) in RPBE. On average rev-vdW-DF2 put the 7 from the gas 0.56 eV (77%) too low, the 5 splittings on the surface 0.29 eV (31%) too low and the 3 recombinations 0.28 eV (22%) too high. In rev-vdW-DF2, 29 differences between them of over 0.2 eV (0.87 on average) were 58% off, and 86% had the right sign. So rev-vdW-DF2 missed our pass mark (0.2 eV and 25%, with differences under 50% off and 85% right in sign). RPBE met it. Trends between faces are barely tested. No measured case had a halogen, a precursor or a large ligand, or was on Mo or a silicide.", "Against 9 binding energies of H, O and small molecules on Ru, Rh and Ir, derived from measurements, the mean absolute error was 0.33 eV (29% of the mean size) in rev-vdW-DF2, 0.49 (43%) in r²SCAN+rVV10, 0.33 (29%) in optB88-vdW and 0.29 (25%) in RPBE. In rev-vdW-DF2, all of them were too strong. RPBE's error is mostly that of NH₃ and two alkanes, which it binds too weakly or not at all. In rev-vdW-DF2, 7 differences between them of over 0.2 eV (0.61 on average) were 25% off, and 100% had the right sign. So rev-vdW-DF2 missed our pass mark (0.2 eV and 25%, with differences under 50% off and 85% right in sign). Trends between faces are barely tested. No measured case had a halogen, a precursor or a large ligand, or was on Mo or a compound."], "this_network": {"fragments": 70, "steps": {"with a saddle": 88, "with no saddle on their lowest proposed path": 1, "with an estimated top": 2}, "layers": 11}, "how_steps_are_given": "Each functional's list is the reaction energy and the barrier (electronic, in eV), and log10 of the rate constant per second at 200, 300 and 400 °C. All are for the bare face, and count from reactants that lie apart, so crowding changes them. A rate is the constant times each reactant's coverage, and a landing's is for one site at its dose's pressure. The bonds and the prefactor are rev-vdW-DF2's, and the prefactor goes with the electronic barrier at 300 °C. The lists of fastest steps rank only scissions, chosen transfers and desorption, and not additions or most other reverse steps, which may be faster.", "cycle": {"simulation": "rev-vdW-DF2's at 400 °C", "outcome": "no growth of Al3Sc, with solid C favoured", "route": "A closed route for one unit of film, which doesn't run at any useful rate. It's pieced together from the commonest steps in any of that simulation's cycles, with a preference for taking up a co-reactant and for ordinary by-products.", "net": {"reaction": "ScCp3(g) + 3 Al(CH3CH(CH2)CH3)3(g) → Al3Sc(s) + 3 CpH(g) + 3 CH3CH(CH3)CH3(g) + 6 CH3C(CH2)CH3(g)", "electronic energy, and free energy at 200, 300 and 400 °C with each gas at 1 bar, in eV": {"rev-vdW-DF2": [3.43, -2.98, -4.21, -5.43], "r²SCAN+rVV10": [4.03, -2.37, -3.61, -4.82], "optB88-vdW": [4.05, -2.35, -3.58, -4.8], "RPBE": [0.87, -5.53, -6.77, -7.98]}, "agreement": "The functionals agree on the sign at 300 °C, where they differ by up to 3.19 eV, or 70% of its mean size.", "by_other_methods": {"about": "Enthalpy at 298 K, partly from measurement. The gases and the solid's free atoms are in each method, in Gaussians, with rev-vdW-DF2's vibrations. The atoms condense by their elements' measured enthalpies of sublimation (CRC Handbook, 2000), and a compound forms from its elements in rev-vdW-DF2. It has no spin–orbit coupling, whose lowering of a heavy atom would put deposition further downhill. No rate or simulation uses it. Against the tabulated enthalpies of 12 reductions of gaseous halides and oxides by H₂, the mean absolute error was 0.46 eV (20% of the mean size) in ωB97M-V, 0.55 (23%) in ωB97M(2) and 0.35 (15%) in CCSD(T). So ωB97M-V missed our pass mark (0.5 eV and 15%). On the 26 reactions by which the slabs' methods were checked, the mean absolute error was 0.72 eV (21% of the mean size) in ωB97M-V, 0.85 (25%) in ωB97M(2) and 0.32 (9.4%) in CCSD(T). On the 3 that burn ligands, the mean absolute error was 1.68 eV (2.7% of the mean size) in ωB97M-V, 1.68 (2.7%) in ωB97M(2) and 0.32 (2.1%) in CCSD(T) (on the 1 that gave a value). No scored case had Rh or Ir.", "enthalpy_at_25_°C_eV": {"CCSD(T)": 3.69, "ωB97M-V": 3.89, "ωB97M(2)": 3.91}}}, "doses": [{"dose": "ScCp3", "sum": "ScCp3(g) + 2 Sc(cyclo[CCHCHCHCH])(Cp)* → 3 Sc(cyclo[CCHCHCHCH])* + 3 CpH(g) + cyclo[CCCHCHCH]*", "steps": [{"step": "ScCp3(g) → ScCp3*", "rev-vdW-DF2": [-1.47, 0.0, 3.7, 3.7, 3.6], "r²SCAN+rVV10": [-1.48, 0.0, 3.7, 3.7, 3.6], "optB88-vdW": [-1.51, 0.0, 3.7, 3.7, 3.6], "RPBE": [-0.22, 0.0, 0.9, 0.6, 0.5]}, {"step": "ScCp3* → ScCp2* + (Cp)*", "note": "Its lowest proposed path had no saddle. Any further barrier is the height of a pose on that path over the lowest one.", "rev-vdW-DF2": [-0.88, 0.22, 10.3, 10.7, 11.0], "r²SCAN+rVV10": [-0.83, 0.27, 9.9, 10.4, 10.7], "optB88-vdW": [-0.79, 0.2, 10.6, 10.9, 11.2], "RPBE": [-0.26, 0.48, 7.6, 8.5, 9.1], "log10_prefactor": 12.7}, {"step": "Sc(cyclo[CCHCHCHCH])(Cp)* → Sc(Cp)* + cyclo[CCHCHCHCH]*", "note": "Its top is the highest of several saddles.", "rev-vdW-DF2": [0.46, 1.02, 1.9, 3.8, 5.1], "r²SCAN+rVV10": [0.5, 1.13, 0.7, 2.8, 4.3], "optB88-vdW": [0.48, 1.04, 1.7, 3.7, 5.0], "RPBE": [0.36, 0.98, 2.3, 4.2, 5.4], "bonds_at_the_saddle": "Sc–C 3.39 Å", "log10_prefactor": 12.8}, {"step": "cyclo[CCHCHCHCH]* → cyclo[CCCHCHCH]* + H*", "rev-vdW-DF2": [-0.12, 1.28, 0.8, 3.0, 4.5], "r²SCAN+rVV10": [-0.16, 1.32, 0.5, 2.7, 4.2], "optB88-vdW": [-0.16, 1.3, 0.7, 2.8, 4.3], "RPBE": [0.02, 1.38, -0.2, 2.1, 3.8], "bonds_at_the_saddle": "C–H 1.64 Å", "log10_prefactor": 14.3}, {"step": "ScCp2* → Sc(Cp)* + (Cp)*", "times": "2", "rev-vdW-DF2": [-0.07, 0.57, 6.9, 8.0, 8.7], "r²SCAN+rVV10": [-0.07, 0.66, 5.9, 7.2, 8.1], "optB88-vdW": [-0.05, 0.58, 6.8, 7.9, 8.7], "RPBE": [-0.24, 0.45, 8.2, 9.0, 9.6], "bonds_at_the_saddle": "Sc–C 4.16 Å", "log10_prefactor": 13.0}, {"step": "Sc(Cp)* → Sc(cyclo[CCHCHCHCH])* + H*", "times": "3", "rev-vdW-DF2": [0.12, 1.15, 2.2, 4.0, 5.3], "r²SCAN+rVV10": [0.14, 1.26, 1.0, 3.0, 4.5], "optB88-vdW": [0.14, 1.18, 1.8, 3.7, 5.1], "RPBE": [0.51, 1.38, -0.2, 2.0, 3.6], "bonds_at_the_saddle": "C–H 1.72 Å", "log10_prefactor": 14.1}, {"step": "Sc(cyclo[CCHCHCHCH])(Cp)* + H* → ScCp2*", "rev-vdW-DF2": [0.42, 1.24, 0.2, 2.5, 4.1], "r²SCAN+rVV10": [0.52, 1.33, -0.6, 1.8, 3.5], "optB88-vdW": [0.43, 1.29, -0.3, 2.1, 3.7], "RPBE": [0.29, 1.22, 0.5, 2.7, 4.3], "bonds_at_the_saddle": "C–H 1.35 Å", "log10_prefactor": 13.5}, {"step": "(Cp)* + H* → CpH*", "times": "3", "rev-vdW-DF2": [0.85, 1.19, 0.2, 2.4, 3.9], "r²SCAN+rVV10": [0.86, 1.19, 0.2, 2.4, 3.9], "optB88-vdW": [0.89, 1.27, -0.6, 1.7, 3.3], "RPBE": [0.85, 1.27, -0.6, 1.7, 3.3], "bonds_at_the_saddle": "C–H 1.44 Å", "log10_prefactor": 12.8}, {"step": "CpH* → CpH(g)", "times": "3", "rev-vdW-DF2": [1.23, 1.23, 5.1, 7.3, 8.8], "r²SCAN+rVV10": [1.31, 1.31, 4.3, 6.6, 8.2], "optB88-vdW": [1.2, 1.2, 5.5, 7.6, 9.0], "RPBE": [0.12, 0.12, 13.0, 13.1, 13.1], "log10_prefactor": 18.2}]}, {"dose": "Al(CH3CH(CH2)CH3)3", "sum": "3 Al(CH3CH(CH2)CH3)3(g) + 3 Sc(cyclo[CCHCHCHCH])* + cyclo[CCCHCHCH]* → Al3Sc(s) + 2 Sc(cyclo[CCHCHCHCH])(Cp)* + 3 CH3CH(CH3)CH3(g) + 6 CH3C(CH2)CH3(g)", "steps": [{"step": "Al(CH3CH(CH2)CH3)3(g) → Al(CH3CH(CH2)CH3)3*", "times": "3", "rev-vdW-DF2": [-1.57, 0.0, 4.8, 4.7, 4.7], "r²SCAN+rVV10": [-1.59, 0.0, 4.8, 4.7, 4.7], "optB88-vdW": [-1.68, 0.0, 4.8, 4.7, 4.7], "RPBE": [0.37, 0.37, -5.5, -4.7, -4.1]}, {"step": "Al(CH3CH(CH2)CH3)3* → Al(CH3CH(CH2)CH3)2* + CH3CH(CH2)CH3*", "times": "3", "rev-vdW-DF2": [-0.43, 0.26, 8.9, 9.4, 9.7], "r²SCAN+rVV10": [-0.48, 0.24, 9.1, 9.5, 9.8], "optB88-vdW": [-0.35, 0.3, 8.5, 9.0, 9.4], "RPBE": [-0.51, 0.31, 8.3, 8.9, 9.3], "bonds_at_the_saddle": "Al–C 2.71 Å", "log10_prefactor": 11.6}, {"step": "Al(CH3CH(CH2)CH3)2* → Al(CH3CH(CH2)CH3)* + CH3CH(CH2)CH3*", "times": "3", "rev-vdW-DF2": [0.1, 0.84, 4.5, 6.0, 7.0], "r²SCAN+rVV10": [0.0, 0.83, 4.5, 6.0, 7.1], "optB88-vdW": [0.16, 0.83, 4.6, 6.1, 7.1], "RPBE": [0.14, 0.84, 4.5, 6.0, 7.1], "bonds_at_the_saddle": "Al–C 3.18 Å", "log10_prefactor": 13.3}, {"step": "Sc(cyclo[CCHCHCHCH])* → Sc* + cyclo[CCHCHCHCH]*", "note": "Its top is the highest of several saddles.", "rev-vdW-DF2": [1.2, 1.77, -6.0, -2.7, -0.4], "r²SCAN+rVV10": [1.34, 2.02, -8.7, -4.9, -2.3], "optB88-vdW": [1.21, 1.75, -5.8, -2.5, -0.2], "RPBE": [1.36, 1.96, -8.1, -4.4, -1.8], "bonds_at_the_saddle": "Sc–C 3.63 Å", "log10_prefactor": 12.8}, {"step": "CH3CH(CH2)CH3* → CH3C(CH2)CH3* + H*", "times": "6", "rev-vdW-DF2": [0.19, 0.65, 7.8, 8.8, 9.5], "r²SCAN+rVV10": [0.21, 0.73, 7.0, 8.1, 8.9], "optB88-vdW": [0.13, 0.65, 7.8, 8.8, 9.5], "RPBE": [0.06, 0.7, 7.3, 8.4, 9.1], "bonds_at_the_saddle": "C–H 1.53 Å", "log10_prefactor": 14.5}, {"step": "Al(CH3CH(CH2)CH3)* + H* → Al* + CH3CH(CH3)CH3*", "times": "3", "rev-vdW-DF2": [0.12, 1.96, -7.8, -4.1, -1.6], "r²SCAN+rVV10": [0.21, 1.99, -8.1, -4.4, -1.8], "optB88-vdW": [0.12, 2.04, -8.6, -4.8, -2.2], "RPBE": [0.04, 2.04, -8.6, -4.8, -2.1], "bonds_at_the_saddle": "Al–C 2.23 Å, C–H 1.54 Å", "log10_prefactor": 13.1}, {"step": "Sc(cyclo[CCHCHCHCH])* + H* → Sc(Cp)*", "times": "2", "rev-vdW-DF2": [-0.12, 2.8, 4.8, 6.1], "r²SCAN+rVV10": [-0.14, 1.12, 1.9, 4.0, 5.4], "optB88-vdW": [-0.14, 1.04, 2.8, 4.7, 6.1], "RPBE": [-0.51, 0.86, 4.6, 6.2, 7.4], "bonds_at_the_saddle": "C–H 1.72 Å", "log10_prefactor": 13.8}, {"step": "CH3CH(CH3)CH3* → CH3CH(CH3)CH3(g)", "times": "3", "rev-vdW-DF2": [0.44, 0.44, 11.0, 11.7, 12.1], "r²SCAN+rVV10": [0.43, 0.43, 11.1, 11.7, 12.1], "optB88-vdW": [0.52, 0.52, 10.1, 10.9, 11.5], "RPBE": [-0.16, 0.0, 13.0, 13.1, 13.1], "log10_prefactor": 15.5}, {"step": "cyclo[CCCHCHCH]* + H* → cyclo[CCHCHCHCH]*", "rev-vdW-DF2": [0.12, 1.4, -1.3, 1.3, 3.1], "r²SCAN+rVV10": [0.16, 1.47, -2.1, 0.6, 2.5], "optB88-vdW": [0.16, 1.46, -1.9, 0.8, 2.7], "RPBE": [-0.02, 1.35, -0.8, 1.7, 3.4], "bonds_at_the_saddle": "C–H 1.64 Å", "log10_prefactor": 13.6}, {"step": "Sc(Cp)* + cyclo[CCHCHCHCH]* → Sc(cyclo[CCHCHCHCH])(Cp)*", "times": "2", "note": "Its top is the highest of several saddles.", "rev-vdW-DF2": [-0.46, 0.56, 6.6, 7.6, 8.4], "r²SCAN+rVV10": [-0.5, 0.63, 5.8, 7.0, 7.8], "optB88-vdW": [-0.48, 0.56, 6.6, 7.6, 8.4], "RPBE": [-0.36, 0.62, 5.9, 7.1, 7.9], "bonds_at_the_saddle": "Sc–C 3.39 Å", "log10_prefactor": 12.5}, {"step": "CH3C(CH2)CH3* → CH3C(CH2)CH3(g)", "times": "6", "rev-vdW-DF2": [0.63, 0.63, 9.8, 10.8, 11.5], "r²SCAN+rVV10": [0.67, 0.67, 9.4, 10.5, 11.2], "optB88-vdW": [0.69, 0.69, 9.2, 10.3, 11.1], "RPBE": [-0.06, 0.0, 13.0, 13.1, 13.1], "log10_prefactor": 16.4}, {"step": "Sc* → Sc(s)", "reaction_energy_eV": {"rev-vdW-DF2": -0.43, "r²SCAN+rVV10": -0.4, "optB88-vdW": -0.45, "RPBE": -0.41}}, {"step": "Sc(s) + Al* → ScAl(s)", "reaction_energy_eV": {"rev-vdW-DF2": -1.0, "r²SCAN+rVV10": -1.02, "optB88-vdW": -0.94, "RPBE": -0.97}}, {"step": "ScAl(s) + Al* → ScAl2(s)", "reaction_energy_eV": {"rev-vdW-DF2": -0.59, "r²SCAN+rVV10": -0.7, "optB88-vdW": -0.53, "RPBE": -0.67}}, {"step": "ScAl2(s) + Al* → Al3Sc(s)", "reaction_energy_eV": {"rev-vdW-DF2": -0.48, "r²SCAN+rVV10": -0.39, "optB88-vdW": -0.41, "RPBE": -0.42}}]}]}, "competing_reactions": {"fastest_steps_of_each_reactant_and_ligand": {"ScCp3*": [{"step": "ScCp3* → ScCp2* + (Cp)*", "values": "as above"}, {"step": "ScCp3* → Sc(cyclo[CCHCHCHCH])Cp2* + H*", "rev-vdW-DF2": [-0.98, 4.0, 5.6, 6.8], "r²SCAN+rVV10": [-0.93, 1.09, 3.3, 5.1, 6.3], "optB88-vdW": [-0.93, 1.02, 4.1, 5.7, 6.8], "RPBE": [-0.02, 1.16, 2.7, 4.5, 5.8], "bonds_at_the_saddle": "C–H 1.72 Å", "log10_prefactor": 14.7}, {"step": "ScCp3* → ScCp3(g)", "rev-vdW-DF2": [1.47, 1.47, 2.5, 5.1, 6.9], "r²SCAN+rVV10": [1.48, 1.48, 2.5, 5.1, 6.9], "optB88-vdW": [1.51, 1.51, 2.1, 4.8, 6.6], "RPBE": [0.22, 0.22, 13.0, 13.1, 13.1], "log10_prefactor": 18.1}], "Al(CH3CH(CH2)CH3)3*": [{"step": "Al(CH3CH(CH2)CH3)3* → Al(CH3CH(CH2)CH3)2* + CH3CH(CH2)CH3*", "values": "as above"}, {"step": "Al(CH3CH(CH2)CH3)3* → Al(CH3CH(CH2)CH3)3(g)", "rev-vdW-DF2": [1.57, 1.57, 2.6, 5.4, 7.4], "r²SCAN+rVV10": [1.59, 1.59, 2.4, 5.2, 7.2], "optB88-vdW": [1.68, 1.68, 1.4, 4.4, 6.5], "RPBE": [-0.37, 0.0, 13.0, 13.1, 13.1], "log10_prefactor": 19.2}], "(Cp)*": [{"step": "(Cp)* → cyclo[CCHCHCHCH]* + H*", "rev-vdW-DF2": [0.12, 1.62, -2.6, 0.1, 2.0], "r²SCAN+rVV10": [0.05, 1.63, -2.7, 0.0, 1.9], "optB88-vdW": [0.1, 1.68, -3.2, -0.4, 1.6], "RPBE": [0.31, 1.75, -4.0, -1.0, 1.0], "bonds_at_the_saddle": "C–H 1.67 Å", "log10_prefactor": 14.3}], "CH3CH(CH2)CH3*": [{"step": "CH3CH(CH2)CH3* → CH3C(CH2)CH3* + H*", "values": "as above"}]}, "the_precursor_alone": {"about": "One dose and purge of the precursor on the clean face at 400 °C, in rev-vdW-DF2's simulation.", "gases_given_off_less_taken_up_per_nm2": {"H2(g)": 2.5, "ScCp3(g)": -1.4, "C2H2(g)": 0.078, "CpH(g)": 0.058, "AlCp(g)": 0.011}, "left_on_each_nm2": {"cyclo[CCCHCHCH]*": 1.1, "Sc(cyclo[CCHCHCHCH])(Cp)*": 1.1, "C2*": 0.7, "Al*": 0.4, "Sc(cyclo[CCHCHCHCH])*": 0.33, "C*": 0.065}, "one_of_its_routes": "ScCp3(g) → Sc(cyclo[CCHCHCHCH])(Cp)* + cyclo[CCCHCHCH]* + 3/2 H2(g)", "steps": [{"step": "ScCp3(g) → ScCp3*", "values": "as above"}, {"step": "ScCp3* → ScCp2* + (Cp)*", "values": "as above"}, {"step": "ScCp2* → Sc(cyclo[CCHCHCHCH])(Cp)* + H*", "times": "2", "rev-vdW-DF2": [-0.42, 0.83, 5.8, 7.0, 7.9], "r²SCAN+rVV10": [-0.52, 0.81, 5.9, 7.1, 8.0], "optB88-vdW": [-0.43, 0.87, 5.3, 6.6, 7.6], "RPBE": [-0.29, 0.93, 4.6, 6.1, 7.1], "bonds_at_the_saddle": "C–H 1.35 Å", "log10_prefactor": 14.3}, {"step": "Sc(cyclo[CCHCHCHCH])(Cp)* → Sc(Cp)* + cyclo[CCHCHCHCH]*", "values": "as above"}, {"step": "Sc(Cp)* + (Cp)* → ScCp2*", "rev-vdW-DF2": [0.07, 0.64, 5.6, 6.8, 7.6], "r²SCAN+rVV10": [0.07, 0.73, 4.6, 6.0, 7.0], "optB88-vdW": [0.05, 0.63, 5.8, 6.9, 7.7], "RPBE": [0.24, 0.69, 5.1, 6.4, 7.3], "bonds_at_the_saddle": "Sc–C 4.16 Å", "log10_prefactor": 12.4}, {"step": "cyclo[CCHCHCHCH]* → cyclo[CCCHCHCH]* + H*", "values": "as above"}, {"step": "2 H* → H2*", "times": "3/2", "note": "Its top is the highest of several saddles.", "rev-vdW-DF2": [0.59, 1.05, 2.3, 4.3, 5.6], "r²SCAN+rVV10": [0.71, 1.14, 1.3, 3.5, 4.9], "optB88-vdW": [0.6, 1.1, 1.8, 3.8, 5.2], "RPBE": [0.52, 2.5, 4.4, 5.8], "bonds_at_the_saddle": "H–H 1.01 Å", "log10_prefactor": 13.5}, {"step": "H2* → H2(g)", "times": "3/2", "rev-vdW-DF2": [0.28, 0.28, 11.8, 12.1, 12.3], "r²SCAN+rVV10": [0.3, 0.3, 11.5, 11.9, 12.2], "optB88-vdW": [0.27, 0.27, 11.9, 12.2, 12.4], "RPBE": [0.09, 0.09, 13.0, 13.1, 13.1], "log10_prefactor": 14.6}]}, "by_thermodynamics": {"about": "Each reactant's most favourable overall reaction by itself or with the film, whatever its rate, among the calculated solids and this network's gases, by rev-vdW-DF2's free energy at 300 °C.", "ScCp3": {"reaction": "33/5 Al3Sc(s) + ScCp3(g) → 99/20 Al4C3(s) + 1/20 Sc2C3(s) + 15/2 ScH2(s)", "electronic energy, and free energy at 200, 300 and 400 °C with each gas at 1 bar, in eV": {"rev-vdW-DF2": [-9.76, -9.31, -8.86, -8.41], "r²SCAN+rVV10": [-11.68, -11.23, -10.77, -10.33], "optB88-vdW": [-12.72, -12.27, -11.81, -11.37], "RPBE": [-2.11, -1.65, -1.2, -0.75]}, "agreement": "The functionals agree on the sign at 300 °C, where they differ by up to 10.61 eV, or 130% of its mean size."}, "Al(CH3CH(CH2)CH3)3": {"reaction": "5 Al3Sc(s) + Al(CH3CH(CH2)CH3)3(g) → 4 Al4C3(s) + 5 ScH2(s) + 17/2 H2(g)", "electronic energy, and free energy at 200, 300 and 400 °C with each gas at 1 bar, in eV": {"rev-vdW-DF2": [-2.2, -8.11, -8.73, -9.39], "r²SCAN+rVV10": [-3.0, -8.91, -9.53, -10.18], "optB88-vdW": [-4.45, -10.36, -10.99, -11.64], "RPBE": [3.6, -2.31, -2.93, -3.59]}, "agreement": "The functionals agree on the sign at 300 °C, where they differ by up to 8.06 eV, or 100% of its mean size."}}, "decomposition_in_the_gas": {"method": "Single points in Gaussian bases in our DFT code, on PBE0-D3(BJ) structures, for the single steps that a search with the learned potential OrbMol-v2 found likeliest. Saddles have transition-state theory's rates, and bonds that break without one a ceiling, from rejoining at every collision. The rates are for 10 Pa of the vapour in 100 Pa of N2, and are forward ones alone, so less is lost where the products rejoin. Surfaces, chains and routes of several steps aren't counted, and can be far faster. Against 5 measured rates of silanes' and aluminium alkyls' eliminations at high pressure, the rates were off by a mean factor of 18.1 in ωB97M-V, 19.8 in PBE0-D3(BJ) and 86.0 in r²SCAN-D4. As free-energy barriers, in ωB97M-V, 8 differences between them of over 0.2 eV (0.68 on average) were 29% off, and 100% had the right sign. So ωB97M-V missed our pass mark (tenfold, with differences under 50% off and 85% right in sign). No transition metal's rate was checked, nor the slowing at low pressure. These rates aren't in the simulation.", "ScCp3": {"fastest_at_400_°C": "ScCp3 → ScCp2 + Cp", "log10 of a ceiling on the calculated channels' forward rate per second at 200, 300 and 400 °C": {"ωB97M-V": [-10.7, -5.1, -1.2], "PBE0-D3(BJ)": [-9.8, -4.4, -0.6], "r²SCAN-D4": [-10.0, -4.6, -0.7], "ωB97M(2)": [-13.1, -7.1, -2.9], "CCSD(T)": [-12.9, -6.9, -2.7]}}, "Al(CH3CH(CH2)CH3)3": {"fastest_at_400_°C": "Al(CH3CH(CH2)CH3)3 → AlH(CH3CH(CH2)CH3)2 + CH3C(CH2)CH3", "doubts": ["Some of these results are doubtful; see the notes after them."], "log10 of the calculated channels' forward rate per second at 200, 300 and 400 °C": {"ωB97M-V": [1.4, 3.6, 5.1], "PBE0-D3(BJ)": [2.2, 4.3, 5.7], "r²SCAN-D4": [3.6, 5.4, 6.4], "ωB97M(2)": [1.1, 3.3, 4.9], "CCSD(T)": [1.1, 3.3, 4.9]}, "notes_on_the_results": {"doubts": ["This molecule is one of the check's. At 140 °C and high pressure, ωB97M-V's rate for single molecules is 280 times too fast."]}}}}, "simulated_growth": {"about": "Simulated every 25 °C. Growth is the metal's atoms a nm² in the last cycle, and counts from 0.15. It's unlimited, as in chemical vapour deposition, if it's over 30 or if a dose of the precursor by itself still deposits over a quarter as much after 200 to 1,900 s of it, on the shared steps, which lack any traps or routes that this cycle's add. That deposit may then still be changing, by tenfold or more. What one reactant deposits otherwise is named at about that share, and etching is a net loss of the metal. Such rates assume an endless supply of gas. Self-limited growth needn't be saturated, since the cycle may clear the residues that stop a reactant by itself. A window is where growth is self-limited, the metal's share of the deposit is within 9 at.% of the film's, the precursor doesn't go on depositing with its residues, and no foreign solid is named. One is named only if it's favoured at the end of every dose (in unlimited growth, of the precursor's), among the elements and the incomplete set of compounds, nearly all binary, that were calculated. The face also has to hold over one atom a nm² of each of its foreign elements, even if only in whole ligands, so a solid may be favoured within a window too. Of several, the one that gains most for each of its atoms is named, though another may be more stable. All four functionals put every checked deposition from a halide, a carbonyl or RuO4 too far uphill, by about half of its enthalpy's mean size, so a lack of growth, or etching, may be false even where they agree.", "doubt": "As the precursor lands, a ligand already lets go of much of its hold on the metal, so its binding includes that, and its first barriers aren't those of the whole molecule. Whether a search finds such a form is partly chance, and can make similar precursors' binding differ by over 2 eV. The precursor's carbon has no sink in the model's main runs, so any that stays shuts the face, and limits the growth by assumption. A lack of deposition by the precursor alone, or a window's upper end, is therefore no sign that it's stable. In the other limit, if its carbon can also become graphite with no barrier, which may be too easy, the precursor alone first goes on depositing at 350 °C in rev-vdW-DF2. Only bare C atoms and chains become graphite, so any other fragments can jam the face, and delay that by over 100 K.", "rev-vdW-DF2": {"outcomes": {"50 °C": "no growth of Al3Sc, with solid ScH2 favoured", "75 °C": "no growth of Al3Sc", "100 °C": "no growth of Al3Sc, with solid Al4C3 favoured; the co-reactant by itself, from the clean face, goes on depositing its own metal", "125 °C": "the cycles deposit an excess of the co-reactant's metal, with solid Al4C3 favoured; the co-reactant by itself, from the clean face, goes on depositing its own metal", "150 to 325 °C": "the cycles deposit an excess of the co-reactant's metal, with solid C favoured; the co-reactant by itself, from the clean face, goes on depositing its own metal", "350 °C": "no growth of Al3Sc, with solid C favoured; the co-reactant by itself, from the clean face, goes on depositing its own metal", "375 to 550 °C": "no growth of Al3Sc, with solid C favoured", "575 to 625 °C": "no growth of Al3Sc, with solid C favoured; the co-reactant by itself, from the clean face, goes on depositing its own metal", "650 °C": "the cycles deposit an excess of the co-reactant's metal, with solid C favoured; the co-reactant by itself, from the clean face, goes on depositing its own metal"}, "°C": [100, 150, 200, 250, 300, 350, 400], "Sc in a cycle": [0, 0, 0, 0, 0.017, 0, 0], "Al in a cycle": [0.14, 8.0, 210, 3000, 28000, 0, 0], "Sc from the precursor alone, with no sink for its carbon": [0, 0, 0, 0, 0, 0, 0], "Sc from the precursor alone, if its residues can form solids, and its carbon graphite, with no barrier": [0, 0, 0, 0, 0.022, 0.41, 2.9], "atoms from Al(CH3CH(CH2)CH3)3 alone, in one dose after a long exposure of the clean face": [0.16, 9.4, 210, 2900, 23000, 120000, 0], "still_changing_in_the_last_cycle": "225 °C", "C left in broken ligands by its first dose": [6.8, 7.0, 12, 14, 14, 14, 14], "at_400_°C_where_the_cycles_give_no_growth": {"left_on_each_nm2": {"C2*": 4.5, "Sc(cyclo[CCHCHCHCH])*": 1.3, "Al*": 0.47, "cyclo[CCCHCHCH]*": 0.4}, "most_limiting_step": "None was confirmed. Making 2 H* → H2* ten times faster both ways raises the growth a few cycles later from 0.001 to 0.0035, the most of 11 tried that pile up no residue, but that gain fades. Over the last 20 of 200 more cycles the mean growth is 0.0014 with that haste, and 0.0011 without. No other step was followed so long."}}, "r²SCAN+rVV10": {"outcomes": {"50 to 75 °C": "no growth of Al3Sc, with solid ScH2 favoured", "100 °C": "no growth of Al3Sc", "125 to 150 °C": "no growth of Al3Sc, with solid Al4C3 favoured", "175 °C": "no growth of Al3Sc, with solid Al4C3 favoured; the co-reactant by itself, from the clean face, goes on depositing its own metal", "200 to 350 °C": "the cycles deposit an excess of the co-reactant's metal, with solid C favoured; the co-reactant by itself, from the clean face, goes on depositing its own metal", "375 to 600 °C": "no growth of Al3Sc, with solid C favoured; the co-reactant by itself, from the clean face, goes on depositing its own metal", "625 to 650 °C": "the cycles deposit an excess of the co-reactant's metal, with solid C favoured; the co-reactant by itself, from the clean face, goes on depositing its own metal"}, "°C": [100, 150, 200, 250, 300, 350, 400], "Sc in a cycle": [0, 0, 0, 0, 0, 0, 0], "Al in a cycle": [0, 0.086, 3.6, 66, 830, 6600, 0], "Sc from the precursor alone, with no sink for its carbon": [0, 0, 0, 0, 0, 0, 0], "Sc from the precursor alone, if its residues can form solids, and its carbon graphite, with no barrier": [0, 0, 0, 0, 0, 0.0075, 0.12], "atoms from Al(CH3CH(CH2)CH3)3 alone, in one dose after a long exposure of the clean face": [0, 0.098, 4.1, 68, 750, 6000, 29000], "still_changing_in_the_last_cycle": "150 °C", "C left in broken ligands by its first dose": [7.7, 7.9, 10, 13, 13, 13, 13], "at_400_°C_where_the_cycles_give_no_growth": {"left_on_each_nm2": {"C2*": 1.9, "Sc(cyclo[CCHCHCHCH])(Cp)*": 0.86, "cyclo[CCCHCHCH]*": 0.67, "Al*": 0.65}, "most_limiting_step": "None was found within a few cycles, but making 2 H* → H2* ten times faster both ways helps later. Over the last 20 of 200 more cycles the mean growth is 0.00027 with that haste, and 5.4e-05 without. No other step was followed so long."}}, "optB88-vdW": {"outcomes": {"50 °C": "no growth of Al3Sc, with solid ScH2 favoured", "75 °C": "no growth of Al3Sc", "100 to 125 °C": "no growth of Al3Sc, with solid Al4C3 favoured; the co-reactant by itself, from the clean face, goes on depositing its own metal", "150 to 200 °C": "the cycles deposit an excess of the co-reactant's metal, with solid Al4C3 favoured; the co-reactant by itself, from the clean face, goes on depositing its own metal", "225 to 300 °C": "the cycles deposit an excess of the co-reactant's metal, with solid C favoured; the co-reactant by itself, from the clean face, goes on depositing its own metal", "325 °C": "the cycles deposit an excess of the co-reactant's metal, off the film's composition, with solid C favoured; the co-reactant by itself, from the clean face, goes on depositing its own metal", "350 to 625 °C": "no growth of Al3Sc, with solid C favoured; the co-reactant by itself, from the clean face, goes on depositing its own metal", "650 °C": "the cycles deposit an excess of the co-reactant's metal, with solid C favoured; the co-reactant by itself, from the clean face, goes on depositing its own metal"}, "°C": [100, 150, 200, 250, 300, 350, 400], "Sc in a cycle": [0, 0, 0, 0, 0.045, 0, 0], "Al in a cycle": [0.11, 6.7, 170, 1200, 26000, 0, 0], "Sc from the precursor alone, with no sink for its carbon": [0, 0, 0, 0, 0, 0, 0], "Sc from the precursor alone, if its residues can form solids, and its carbon graphite, with no barrier": [0, 0, 0, 0, 0.045, 0.64, 4.2], "atoms from Al(CH3CH(CH2)CH3)3 alone, in one dose after a long exposure of the clean face": [0.15, 9.1, 200, 2900, 26000, 170000, 650000], "still_changing_in_the_last_cycle": "225 and 275 °C", "C left in broken ligands by its first dose": [6.8, 7.1, 12, 14, 14, 14, 14], "at_125_°C_where_the_cycles_give_no_growth": {"left_on_each_nm2": {"Al*": 14, "Al(CH3CH(CH2)CH3)*": 3.1, "Sc(cyclo[CCHCHCHCH])(Cp)*": 2.1, "H*": 0.93}}}, "RPBE": {"outcomes": {"50 to 250 °C": "no growth of Al3Sc", "275 to 650 °C": "no growth of Al3Sc, with solid C favoured"}, "°C": [100, 150, 200, 250, 300, 350, 400], "Sc in a cycle": [0, 0, 0, 0, 0, 0, 0], "Al in a cycle": [0, 0, 0, 0, 0, 0, 0], "Sc from the precursor alone, with no sink for its carbon": [0, 0, 0, 0, 0, 0, 0], "Sc from the precursor alone, if its residues can form solids, and its carbon graphite, with no barrier": [0, 0, 0, 0, 0, 0, 0.018], "C left in broken ligands by its first dose": [0, 0, 0, 0.0051, 0.014, 0.026, 0.041], "at_400_°C_where_the_cycles_give_no_growth": {"left_on_each_nm2": {"C*": 0.92, "Al*": 0.56, "C2*": 0.059}, "most_limiting_step": "The face is still slowly filling with C, of which the doses remove less than they bring."}}, "rev-vdW-DF2, if every adsorbate crowds every other": {"50 to 100 °C": "no growth of Al3Sc", "125 to 200 °C": "no growth of Al3Sc, with solid Al4C3 favoured; the co-reactant by itself, from the clean face, goes on depositing its own metal", "225 to 450 °C": "no growth of Al3Sc, with solid C favoured; the co-reactant by itself, from the clean face, goes on depositing its own metal", "475 to 650 °C": "no growth of Al3Sc, with solid Sc2C3 favoured; the co-reactant by itself, from the clean face, goes on depositing its own metal"}}, "one_simulated_cycle": {"about": "Cycle 100 of rev-vdW-DF2's simulation at 400 °C, on each nm². Only the largest amounts are given.", "doses": [{"dose": "ScCp3", "gases_given_off_less_taken_up": {}, "left_after_its_purge": {"C2*": 4.5, "Sc(cyclo[CCHCHCHCH])*": 1.3, "Al*": 0.47, "cyclo[CCCHCHCH]*": 0.4, "Sc(cyclo[CCHCHCHCH])(Cp)*": 0.15, "C*": 0.098}, "change_in_solids": {}}, {"dose": "Al(CH3CH(CH2)CH3)3", "gases_given_off_less_taken_up": {"H2(g)": 0.0089}, "left_after_its_purge": {"C2*": 4.5, "Sc(cyclo[CCHCHCHCH])*": 1.3, "Al*": 0.47, "cyclo[CCCHCHCH]*": 0.4, "Sc(cyclo[CCHCHCHCH])(Cp)*": 0.15, "C*": 0.098}, "change_in_solids": {}}]}, "simulated_window_up_to_400_°C": {"rev-vdW-DF2": "none", "r²SCAN+rVV10": "none", "optB88-vdW": "none", "RPBE": "none", "agreement": "No functional has one.", "rev-vdW-DF2, if every adsorbate crowds every other": "none"}}